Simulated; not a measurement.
{"formula": "SrPdAl3", "space_group": "I4mm", "property": "plasma frequency and Fermi velocity", "method": {"name": "r²SCAN", "program": "The DFT code and BoltzTraP2 26.3.1", "known_error": "In our tests on 28 metals, its plasma frequencies missed the measured ones by 13% in the median and were mostly too high, most of all in the magnets Fe and FeSn, at 1.7 and 2.6 times the measured."}, "notes": ["BoltzTraP2 interpolated the bands from 180 irreducible k-points. The sums over the Fermi surface are at 300 K, without spin–orbit coupling. The plasma frequency is Drude's, unscreened. All electrons are taken to have one mean free path λ, which isn't calculated. Correlations that make electrons heavier are left out."], "caution": "The crystal's structure or ground state is in some doubt; see the notes after the results.", "structure": {"cell": {"a": 4.346, "c": 11.057}, "sites": [["Sr", "2a", 0, 0, 0], ["Pd", "2a", 0, 0, 0.3731], ["Al", "2a", 0, 0, 0.6042], ["Al", "4b", 0, 0.5, 0.2538]], "relaxed_in": "r²SCAN", "starting_structure": "a calculated one from the Alexandria database"}, "values": {"plasma_frequency_eV": 5.45, "rms_fermi_velocity_1e5_m_per_s": 7.65, "resistivity_times_mean_free_path_1e-16_ohm_m2": 13.1, "lowest_plasma_frequency_eV": 5.32, "highest_plasma_frequency_eV": 5.51, "resistivity_times_mean_free_path_along_best_axis_1e-16_ohm_m2": 12.4, "resistivity_times_mean_free_path_along_worst_axis_1e-16_ohm_m2": 14.9}, "ground_state": {"method": "r²SCAN", "program": "dft", "energy_above_hull_meV_per_atom": 27, "magnetic_order": "none"}, "notes_on_the_results": {"notes": ["The plasma frequency is 5.51 eV in the ab plane and 5.32 along c, with a root mean square of 5.45. On their own k-mesh, these sums have 0.41 states per eV and atom at the Fermi level.", "The resistivity times λ is 12.4 × 10⁻¹⁶ Ω m² in the ab plane and 14.9 along c, with a harmonic mean of 13.1.", "The remaining notes are on the crystal's structure and ground state.", "Another structure of this formula, one built by analogy with a form of SrPdGa₃, in space group Cmcm, lies 14 meV per atom below the crystal."]}, "run_times": {"this_property": ["r²SCAN single point with band energies, 3 runs (5 atoms, 512 k-points): from 12 s (bands at 89 k-points) to 24 s (bands at 320 k-points) on 4 vCPUs (AMD EPYC), summing to 51 s.", "BoltzTraP2, band interpolation and Boltzmann transport, 2 runs (5 atoms, 3 bands): 9 s (89 irreducible k-points) and 10 s (180 irreducible k-points) on 4 vCPUs (Intel Xeon).", "Together these used 4.7 vCPU-minutes."]}}